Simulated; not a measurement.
{"formula": "Y5Rh4Sn", "space_group": "P4/mmm", "property": "plasma frequency and Fermi velocity", "method": {"name": "r²SCAN", "program": "The DFT code and BoltzTraP2 26.3.1", "known_error": "In our tests on 28 metals, its plasma frequencies missed the measured ones by 13% in the median and were mostly too high, most of all in the magnets Fe and FeSn, at 1.7 and 2.6 times the measured."}, "notes": ["BoltzTraP2 interpolated the bands from 11427 irreducible k-points. The sums over the Fermi surface are at 300 K, without spin–orbit coupling. The plasma frequency is Drude's, unscreened. All electrons are taken to have one mean free path λ, which isn't calculated. Correlations that make electrons heavier are left out."], "values": {"plasma_frequency_eV": 3.73, "rms_fermi_velocity_1e5_m_per_s": 5.43, "resistivity_times_mean_free_path_1e-16_ohm_m2": 20.8, "lowest_plasma_frequency_eV": 3.28, "highest_plasma_frequency_eV": 3.93, "resistivity_times_mean_free_path_along_best_axis_1e-16_ohm_m2": 18.4, "resistivity_times_mean_free_path_along_worst_axis_1e-16_ohm_m2": 28.1}, "structure": {"cell": {"a": 3.382, "c": 18.66}, "sites": [["Y", "1a", 0, 0, 0], ["Y", "2g", 0, 0, 0.1865], ["Y", "2g", 0, 0, 0.3724], ["Rh", "2h", 0.5, 0.5, 0.093], ["Rh", "2h", 0.5, 0.5, 0.281], ["Sn", "1d", 0.5, 0.5, 0.5]], "relaxed_in": "r²SCAN", "starting_structure": "a calculated one from the Alexandria database"}, "ground_state": {"method": "r²SCAN", "program": "dft", "energy_above_hull_meV_per_atom": 43, "magnetic_order": "none"}, "notes_on_the_results": {"notes": ["The plasma frequency is 3.93 eV in the ab plane and 3.28 along c, with a root mean square of 3.73. On their own k-mesh, these sums have 0.39 states per eV and atom at the Fermi level.", "The resistivity times λ is 18.4 × 10⁻¹⁶ Ω m² in the ab plane and 28.1 along c, with a harmonic mean of 20.8."]}, "run_times": {"this_property": ["r²SCAN single point with band energies (10 atoms, 256 k-points, bands at 56 k-points): 20 s on 4 vCPUs (AMD EPYC).", "r²SCAN single point with band energies, 25 runs (10 atoms, 256 k-points): from 11 s (bands at 120 k-points) to 47 s (bands at 1,143 k-points) on 16 vCPUs (AMD EPYC), summing to 11 min.", "BoltzTraP2, band interpolation and Boltzmann transport, 5 runs (10 atoms): from 9 s (9 bands, 56 irreducible k-points) to 31 s (10 bands, 1,600 irreducible k-points) on 4 vCPUs (AMD EPYC), summing to 72 s.", "BoltzTraP2, band interpolation and Boltzmann transport, 2 runs (10 atoms, 10 bands): 1.7 min (4,300 irreducible k-points) and 13 min (11,427 irreducible k-points) on 32 vCPUs (AMD EPYC).", "Together these used 11 vCPU-hours."]}}